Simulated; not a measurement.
{"formula": "Ca4ZrPd5", "space_group": "P4/mmm", "property": "optical response and colour of a metal", "method": {"name": "r²SCAN", "program": "dft", "known_error": "In our tests on 21 metals, its reflectance near 633 nm missed the measured one by 4 percentage points in the median, but by 19 to 28 in copper, TiN and AuAl₂, and in an earlier test by 38 in VN."}, "notes": ["The spectrum is that of independent particles, without local fields or spin–orbit coupling. The free electrons' damping isn't calculated, but taken as 0.1 eV. The transitions between bands are smeared by 0.1 eV, and their lifetimes, which would smooth peaks and dips, are left out.", "A reflectance is a flat surface's at normal incidence, and the colour is that of its mirror reflection in daylight. They and ε are means over polarisations. The film is free-standing and has that mean ε, and the sunlight is AM1.5G. The sphere is far smaller than the wavelength, and a value for a range is a mean over photon energy.", "The lowest plasmon is taken as the first energy at which ε₁ rises through zero with an ε₂ under 2, or under 5 if that zero is sharp. The strongest peak of energy loss can lie far higher. Over 8 eV ε₁ often grazes zero, so the plasmon can be many eV wide, and another zero could have counted. Its energy hasn't been tested against measurement."], "values": {"unscreened_plasma_energy_of_free_electrons_eV": 3.9, "least_unscreened_plasma_energy_over_polarisations_eV": 2.42, "polarisation_of_plasmon_and_onset": "across c", "lowest_plasmon_eV": 10.14, "interband_onset_eV": null, "reflectance_percent": {"450 nm": 45, "550 nm": 62, "633 nm": 70, "650 nm": 71}, "permittivity_at_633_nm": {"ε1": -10, "ε2": 9.6}, "interband_ε2": {"0.5 eV": 46, "0.75 eV": 69, "1 eV": 54, "1.25 eV": 29, "1.5 eV": 16, "2 eV": 8.8, "3 eV": 5.4, "5 eV": 5.9}, "plasmonic_quality_−ε1/ε2_at_633_nm": 1.1, "colour_CIELAB": {"L*": 83, "a*": 0, "b*": 16, "C*": 16}, "sunlight_absorbed_by_an_opaque_piece_percent": 34, "daylight_through_a_10_nm_film_percent": 45, "width_of_hyperbolic_range_eV": 0.06, "absorption_of_a_small_sphere_in_water_um2_per_um3": {"400 to 700 nm": 35, "700 to 1350 nm": 4.4}, "mean_interband_ε2_from_800_to_2500_nm": 47}, "structure": {"cell": {"a": 3.44, "c": 17.808}, "sites": [["Ca", "2g", 0, 0, 0.1989], ["Ca", "2g", 0, 0, 0.3994], ["Zr", "1a", 0, 0, 0], ["Pd", "1d", 0.5, 0.5, 0.5], ["Pd", "2h", 0.5, 0.5, 0.0806], ["Pd", "2h", 0.5, 0.5, 0.2989]], "relaxed_in": "r²SCAN", "starting_structure": "a calculated one from the Alexandria database"}, "ground_state": {"method": "r²SCAN", "program": "dft", "energy_above_hull_meV_per_atom": 16, "magnetic_order": "none"}, "notes_on_the_results": {"notes": ["The free electrons' plasma energy is 3.90 eV (4.5 across c and 2.4 along c). The plasmon is given for light polarised across c, where the crystal conducts best. That polarisation's ε₁ first rises through zero at 3.43 eV, but with an ε₂ of 4.5 that is too damped to count as a plasmon. With such a loss a zero counts only if its width is under a fifth of its energy, and this one's width is 2.28 eV. The lowest zero that is sharp, or has little loss, is the plasmon at 10.14 eV.", "Up to 8 eV, the mean ε₂ of the transitions between bands has local peaks of 71 at 0.7 eV and 6.6 at 5.4 eV. For light polarised across c, the ε₂ of the transitions between bands is already over 1 at 0.3 eV, the lowest energy that is looked at, so no onset is given. A clear window, in which it stays under 1 just above the plasmon, is looked for only where the plasmon lies under 5 eV.", "At 633 nm, depending on the polarisation, it reflects 71% across c and 68% along c, a contrast of 3 points.", "Between 0.5 and 5 eV, a small sphere of it in water absorbs with its most prominent peak at 3.20 eV, where its cross-section for each volume is 53 μm² per μm³ and ε is −1.1 + 4.7i for the polarisation that absorbs most. The sphere's plasmon needs ε₁ near −3.5 and a small ε₂.", "From 0.36 eV to 0.42 eV the crystal is hyperbolic: ε₁ is negative for one polarisation and positive for another, and in both larger in size than ε₂. The loss matters least at 0.38 eV, where ε is −87 + 67i across c and 41 + 32i along c. Its lower end is set by the positive ε₁, and just beyond it ε is 30 + 33i along c. Its upper end is set by the negative ε₁, and just beyond it ε is −56 + 58i across c."]}, "run_times": {"this_property": ["r²SCAN single point with independent-particle optics (10 atoms, 324 k-points, 162-point k-mesh for the optics, 184 bands, k·p interpolation between the k-points): 1.9 min on 4 vCPUs (AMD EPYC)."]}}